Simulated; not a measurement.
{"formula": "Ag6ClF7", "space_group": "R3", "property": "refractive index and optical absorption", "method": {"name": "r²SCAN with spin–orbit coupling, by independent particles, with the shift that would give HSE06's gap without the coupling, and without excitons, local fields or phonons", "program": "dft"}, "notes": ["Optical spectrum by independent particles, in the DFT code with r²SCAN and spin–orbit coupling, on the structure that r²SCAN relaxed, without excitons, local fields or phonons. Each transition is smeared by 0.1 eV, which limits how well an onset is placed.", "The remaining notes are on the crystal's structure and ground state.", "r²SCAN puts Cu's and Ag's filled d levels too high, so such a compound's gap is typically 1 to 2 eV too narrow, and can close."], "caution": "Some of these results are doubtful; see the notes after them.", "values": {"refractive_index_at_589_nm": null, "onset_of_direct_absorption_at_1_per_μm_eV": null}, "structure": {"cell": {"a": 6.919, "c": 15.675}, "sites": [["Ag", "9b", 0.0039, 0.3151, 0], ["Ag", "9b", 0.0238, 0.6865, 0.1512], ["Cl", "3a", 0, 0, 0.4019], ["F", "3a", 0, 0, 0.0493], ["F", "9b", 0.029, 0.384, 0.5101], ["F", "9b", 0.0813, 0.6792, 0.3061]], "relaxed_in": "r²SCAN", "starting_structure": "a calculated one from the Alexandria database"}, "ground_state": {"method": "r²SCAN", "program": "dft", "energy_above_hull_meV_per_atom": 40, "magnetic_order": "none"}, "notes_on_the_results": {"notes": ["Since the unshifted direct gap with the coupling is so narrow, none of the figures in these notes is given as a value.", "Every transition is moved up by 0.15 eV, which without the coupling would make the least direct gap 0.29 eV, as in HSE06. The coupling narrows r²SCAN's least direct gap by 0.04 eV, to 0.10 eV, which the shift makes 0.25 eV. It narrows r²SCAN's band gap by 0.05 eV, and the same change turns the 0.25 eV in HSE06 into 0.20 eV.", "Averaged over polarisations, absorption reaches 1 per μm (10⁴ cm⁻¹) at 0.25 eV, which is 0.05 eV above the band gap of 0.20 eV, and 10 per μm at 0.28 eV. At 589 nm (2.10 eV) it is 15 per μm.", "The polarisations' onsets lie close together: their spread, from where one reaches 1 per μm to where all do, is 0.04 eV.", "Up to 7 eV, the mean ε₂, smoothed by 0.1 eV, has a peak of 82 at 0.4 eV.", "With the ions held, the mean permittivity is 62.21 in the static limit, for a long-wave index of 7.89 and a birefringence of 6.281. At 589 nm the mean refractive index is 0.83 (0.59 across c and 1.50 along c), with a birefringence of 0.914. That photon's energy lies above the direct gap, so the index there is the real part of a complex one, and can change fast with the wavelength. The mean index rises by 0.3916 from 656 to 486 nm, for an Abbe number of -0.4, which doesn't count, since the crystal absorbs at or near those wavelengths.", "Sunlight (AM1.5G) offers 69.0 mA/cm² above the band gap of 0.20 eV, of which a film 500 nm thick on a mirror, with no reflection at its front, absorbs 68.9. With only the radiative loss of a perfect absorber with that gap, the film's efficiency would be 1.5%.", "Without the coupling, by the same functional and shift, absorption would reach 1 per μm at 0.29 eV, which is 0.04 eV above its band gap of 0.25 eV; at 589 nm the absorption would be 17 per μm and the index 0.80; the film's efficiency would be 2.9%.", "The shift exceeds the unshifted direct gap with the coupling, so the strength of the absorption near the edge is uncertain. The coupling could be strong enough here to have inverted the bands, which this crystal's symmetry wouldn't show. If it has, this isn't an ordinary insulator's spectrum. With the coupling the unshifted direct gap is under 0.15 eV. In this sum one k-point at so narrow a gap stands for its whole cell of the mesh, or is missed, so the absorption near the edge and the permittivity can be out several times over.", "The remaining notes are on the crystal's structure and ground state.", "Started from a learned potential's guess instead, DFT relaxes the crystal into another form, with space group R3 and 16.21 Å³ per atom, which is 9 meV per atom lower, and which the energy above the hull doesn't count."], "on_the_method": {"known_error": "Our tests don't cover a spectrum that fails its checks."}}, "run_times": {"this_property": ["r²SCAN single point (14 atoms, 50 k-points): 5 s on 4 vCPUs (AMD EPYC).", "HSE06 single point with band energies, 4 runs (14 atoms, 4×4×4 k-mesh): from 55 s (bands at 1 k-point) to 91 s (bands at 3 k-points) on 16 vCPUs, summing to 4.5 min.", "HSE06 single point (14 atoms, 4×4×4 k-mesh): 37 s on 16 vCPUs (Intel Xeon).", "r²SCAN+SOC single point with band energies (14 atoms, 4×4×4 k-mesh, with a search for the band edges over many further k-points): 20 s on 16 vCPUs (Intel Xeon).", "r²SCAN+SOC ground state and band symmetries (14 atoms, 4×4×4 k-mesh): 57 s on 16 vCPUs (Intel Xeon).", "r²SCAN+SOC single point with independent-particle optics (14 atoms, 7×7×7 k-mesh, 14×14×14 k-mesh for the optics, 262 bands): 15 min on 16 vCPUs (Intel Xeon).", "r²SCAN single point with independent-particle optics (14 atoms, 7×7×7 k-mesh, 14×14×14 k-mesh for the optics, 131 bands): 2.1 min on 16 vCPUs (Intel Xeon).", "r²SCAN single point with independent-particle optics (14 atoms, 162 k-points, 131 bands, k·p interpolation between the k-points): 44 s on 4 vCPUs (AMD EPYC).", "Together these used 6.3 vCPU-hours."]}}